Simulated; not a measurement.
{"formula": "PtSnSe", "space_group": "Pca2_1", "property": "Mössbauer parameters", "of": {"nucleus": "119Sn"}, "method": {"name": "r²SCAN", "program": "dft", "known_error": "In our tests its isomer shifts missed 27 measured ones by 0.12 mm/s on average, and its splittings were typically a quarter off, and too large for tin(II)."}, "notes": ["The parameters are for atoms at rest. Velocities are for the γ ray of 23.87 keV. The splitting has the sign of eQVzz, for the excited level's tabulated quadrupole moment Q of −132 mb (Stone, IAEA, INDC(NDS)-0833, 2021).", "The isomer shift is against CaSnO₃ or SnO₂, from the density at the nucleus by a straight line that is fitted to the measured shifts of 27 sites. How well it ranks similar crystals hasn't been tested.", "Spin–orbit coupling is left out, which can move the gradients at and beside Pt and Sn. In our tests it moved some heavy elements' by next to nothing, and Bi's in Bi₂Se₃ by over half."], "caution": "The crystal's structure or ground state is in some doubt; see the notes after the results.", "values": {"sites": {"Sn": {"isomer_shift_mm_per_s": 1.92, "quadrupole_splitting_mm_per_s": -1.71, "Vzz_1e21_V_per_m2": 20.6, "asymmetry": 0.04, "Vzz_axis": "towards a neighbouring Se"}}}, "structure": {"cell": {"a": 6.319, "b": 6.335, "c": 6.297}, "sites": [["Pt", "4a", 0.0009, 0.2457, 0], ["Sn", "4a", 0.1207, 0.6276, 0.1201], ["Se", "4a", 0.1223, 0.1286, 0.3783]], "relaxed_in": "r²SCAN", "starting_structure": "a calculated one from the Materials Cloud three-dimensional crystals database, as copied in the data set Massive Atomic Diversity"}, "ground_state": {"method": "r²SCAN", "program": "dft", "energy_above_hull_meV_per_atom": 0, "magnetic_order": "none"}, "notes_on_the_results": {"notes": ["By Löwdin's projections, Sn's valence shell holds 1.47 s and 2.38 p electrons, of which the p orbital along the axis of Vzz holds 0.63 electrons, and the two across it 0.87 each on average. These counts move charge from anions to cations, so they compare only between sites with like neighbours, and to about 0.03 electron. In our tests such counts followed large changes of a gradient, but not always those of about 10%. In a few test crystals an s electron was worth about +3.6 mm/s of shift, and a p electron −0.4.", "The remaining notes are on the crystal's structure and ground state.", "In r²SCAN, a gap as narrow as this crystal's is often half the real one, or less."]}, "run_times": {"this_property": ["r²SCAN single point with electric field gradients (12 atoms, 150 k-points): 22 s on 4 vCPUs (AMD EPYC).", "r²SCAN single point (12 atoms, 150 k-points): 33 s on 4 vCPUs (AMD EPYC).", "Together these used 3.7 vCPU-minutes."]}}